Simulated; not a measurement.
{"formula": "Pd4SbP", "space_group": "Cmc2_1", "property": "orbital make-up of the electronic states", "method": {"name": "r²SCAN, with Löwdin's projections of the states", "program": "our DFT code", "known_error": "In our tests on 61 crystals, our DFT code and VASP agreed within 0.05 eV on a centre and 1 point on a share nine times in ten, but another choice of orbitals often changes a share by 10 to 60% of itself, and typically moves a centre by 0.1 eV, or by 0.3 for an early metal's d and 0.7 for a metal's p."}, "notes": ["Our DFT code projects the states on free atoms' orbitals, made orthogonal by Löwdin's method, and our own script averages over energy, so counts and shares are approximate.", "A shell's centre is the mean energy of the middle 80% of its filled states, over all its element's atoms, and its marks are the means around their 10% and 90% points. Its count includes its share of the bonds, so a formally empty shell has one too.", "Energies are from the Fermi level, and states are counted down to −12 eV, or −17 for Sb 5s, Sb 5p and P 3p. A shell may have gaps between its marks, so its centre is a mean and needn't be a level. Weight in a distant band can pull a mark far out, and the centre too.", "Densities of states are of both spins, and are converged to about 5%, except beside narrow peaks and in dips. Those at the Fermi level are averaged over about 0.1 eV, so beside a steep edge they take in its tail.", "The rest of the states lies in shells that aren't named, such as most elements' outer s, or in no orbital, as between the atoms. Most metals' empty p shells aren't projected on, so their neighbours' counts and shares take in part of that weight.", "These states are calculated without spin–orbit coupling, which would split Sb 5p."], "values": {"filled_shells": {"Pd 4d": {"electrons_per_atom": 9.2, "centre_eV": -3.49, "lower_mark_eV": -5.7, "upper_mark_eV": -1.7}, "Sb 5s": {"electrons_per_atom": 1.6, "centre_eV": -10.01, "lower_mark_eV": -11.3, "upper_mark_eV": -2.6}, "Sb 5p": {"electrons_per_atom": 3.3, "centre_eV": -4.12, "lower_mark_eV": -6.3, "upper_mark_eV": -0.8}, "P 3p": {"electrons_per_atom": 3.5, "centre_eV": -5.3, "lower_mark_eV": -7.0, "upper_mark_eV": -1.0}}, "states_at_the_fermi_level_per_eV_per_atom": 0.31, "mean_states_per_eV_per_atom_in_ranges_from_the_fermi_level": {"−1.5 to 0 eV": 0.47, "−0.3 to 0 eV": 0.3, "0 to 0.3 eV": 0.35, "0 to 1.5 eV": 0.4}, "shares_at_the_fermi_level_percent": {"Pd 4d": 44, "P 3p": 20, "Sb 5p": 19, "Sb 5s": 4, "the rest": 12}, "states_at_the_fermi_level_per_eV_per_atom_of_its_element": {"Pd 4d": 0.21, "Sb 5s": 0.083, "Sb 5p": 0.35, "P 3p": 0.37}}, "structure": {"cell": {"a": 3.678, "b": 15.651, "c": 6.791}, "sites": [["Pd", "4a", 0, 0.0241, 0], ["Pd", "4a", 0, 0.1639, 0.4436], ["Pd", "4a", 0, 0.3418, 0.6143], ["Pd", "4a", 0, 0.4233, 0.2098], ["Sb", "4a", 0, 0.1996, 0.8398], ["P", "4a", 0, 0.442, 0.8645]], "relaxed_in": "r²SCAN", "starting_structure": "a calculated one, made by putting other elements into a structure from the Materials Project or the Crystallography Open Database and relaxing it with the learned potential PET-OMat"}, "ground_state": {"method": "r²SCAN", "program": "our DFT code", "energy_above_hull_meV_per_atom": 13, "magnetic_order": "none"}, "notes_on_the_results": {"notes": ["Within 1.5 eV of the Fermi level the density of states, per eV and atom and averaged over about 0.1 eV, is highest (0.67) at the lower end of that range. Within 1.5 eV of the Fermi level it is lowest (0.30) at −0.20 eV."]}, "run_times": {"this_property": ["Our DFT code, r²SCAN single point with density of states (12 atoms, 600 k-points, 3,240-point k-mesh for the density of states): 79 s on 16 vCPUs (AMD EPYC)."]}}